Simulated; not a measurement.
{"material": "amorphous P₀.₇Sc₀.₃O₂.₂ on GaN", "family": "amorphous insulators on GaN and silicon carbide", "design": {"channel": "GaN", "host": "P", "guest": "Sc", "share": 0.3, "nitrogen": 0}, "what": "one cell of amorphous P₀.₇Sc₀.₃O₂.₂", "formula": "Sc10O75P24", "method": "Quenched from the melt with the learned potential PET-MAD, which also gave the vibrations, and relaxed with its cell in r²SCAN (our DFT code). The gap with vibrations is from one snapshot, so its difference from the gap at rest is noisy. A gap is at Γ. It passes over one filled level for every 20 anions, and up to as many empty ones that are spread over fewer than ten atoms. The optical permittivity is from r²SCAN in VASP.", "check_against_measurements": {"summary": "Barriers for holes were compared with 18 photoemission values from three groups, mostly of simple oxides on GaN. A change of insulator within one group's values was 0.63 eV off, against 1.03 eV for predicting no change, but among the metal oxides alone it was hardly better than predicting no change. Barriers for electrons failed the same check (1.6 eV off, no better than no change), and oxynitrides, the interface's own dipole and the other properties are unchecked.", "properties": {"barrier for holes": {"bar": "missed, with an error in a change of 0.63 eV, where 0.5 was allowed and predicting no change gives 1.03", "least_change_taken_as_resolved": "0.65 eV"}}, "failed": {"barrier for electrons": "an error in a change of 1.63 eV, against a bar of 0.50 and 1.60 for predicting no change"}}, "known_limit": "Against 12 measured cases on GaN and SiC, ten of this method's conduction edges were within about 0.8 eV, as often high as low. MgO's was about 3 eV too low, and that of an oxide of Al and Ti 1.5 eV too high. So a change in the barrier for electrons between insulators was no better than predicting none.", "caveats": ["By our own rule, a cell is partly crystallised if its cations' strongest Bragg peak is over half a perfect crystal's. Glassy ones have 0.15 to 0.4 of it, and some lie between.", "The hybrid's gaps of these glasses can miss those of real films by about 2 eV either way. Silica's is 9.9 eV against a measured 8.9 (Afanas'ev and Stesmans, 2000), and MgO's barriers on GaN are 2.3 eV for holes and 0.1 for electrons, against a measured 1.2 and 2.8 (Supardan and colleagues, 2019)."], "quench_ps": 14.7, "partly_crystallised": false, "density_g_cm3": 2.399, "optical_permittivity_zz": 2.415, "gap_ev": {"r2scan": 5.224, "hse06": 6.665, "dielectric_dependent_pbe0": 9.363, "dielectric_dependent_pbe0_with_vibrations": 9.232}, "cations": {"P": {"anions_around": 4.0, "median_bond_angstrom": 1.528}, "Sc": {"anions_around": 5.7, "median_bond_angstrom": 2.079}}, "largest_force_left_ev_angstrom": 0.019, "structure_from_learned_potential": {"lattice_angstrom": [[11.881, 0.0, 0.0], [0.0, 11.881, 0.0], [0.0, 0.0, 11.881]], "sites_fractional": [["P", 0.1525, 0.9972, 0.7244], ["O", 0.7885, 0.5547, 0.7166], ["O", 0.4239, 0.1027, 0.196], ["P", 0.1217, 0.0184, 0.14], ["O", 0.4599, 0.9734, 0.029], ["O", 0.0932, 0.1508, 0.1183], ["O", 0.0581, 0.35, 0.0877], ["O", 0.985, 0.2568, 0.2632], ["O", 0.0548, 0.9618, 0.7985], ["O", 0.8116, 0.0721, 0.8838], ["O", 0.7325, 0.7056, 0.3728], ["O", 0.7793, 0.2976, 0.3332], ["O", 0.602, 0.3562, 0.1372], ["O", 0.1066, 0.492, 0.2684], ["O", 0.3325, 0.6823, 0.273], ["P", 0.5135, 0.9301, 0.545], ["O", 0.2371, 0.9965, 0.1791], ["O", 0.4218, 0.6577, 0.7326], ["P", 0.8893, 0.6399, 0.6763], ["P", 0.5627, 0.1454, 0.6691], ["O", 0.0582, 0.8228, 0.4491], ["P", 0.1156, 0.2261, 0.7696], ["P", 0.1143, 0.9307, 0.4798], ["O", 0.9661, 0.6295, 0.332], ["O", 0.0237, 0.0305, 0.4747], ["O", 0.0655, 0.3237, 0.7058], ["O", 0.1248, 0.1212, 0.6815], ["O", 0.7088, 0.4924, 0.9716], ["Sc", 0.6371, 0.3648, 0.5012], ["Sc", 0.5657, 0.5313, 0.0949], ["O", 0.2514, 0.5766, 0.0641], ["O", 0.2616, 0.3826, 0.5573], ["O", 0.3945, 0.5444, 0.5649], ["P", 0.6493, 0.6127, 0.3465], ["P", 0.714, 0.0359, 0.811], ["O", 0.4555, 0.8413, 0.8151], ["Sc", 0.7521, 0.8198, 0.627], ["O", 0.467, 0.3632, 0.4876], ["O", 0.3028, 0.4004, 0.9631], ["O", 0.8665, 0.0488, 0.333], ["Sc", 0.8911, 0.7603, 0.3964], ["P", 0.8873, 0.03, 0.4673], ["O", 0.8737, 0.4079, 0.1734], ["O", 0.8997, 0.3904, 0.9662], ["P", 0.3625, 0.5452, 0.6937], ["P", 0.4532, 0.0932, 0.0729], ["Sc", 0.3847, 0.3054, 0.8557], ["Sc", 0.9714, 0.0433, 0.9255], ["O", 0.7301, 0.278, 0.9886], ["P", 0.904, 0.9765, 0.2258], ["O", 0.6117, 0.7448, 0.6997], ["O", 0.6063, 0.0092, 0.8716], ["Sc", 0.4325, 0.0034, 0.8606], ["P", 0.4894, 0.7689, 0.718], ["P", 0.4512, 0.7255, 0.2526], ["O", 0.8519, 0.9083, 0.4954], ["P", 0.6014, 0.28, 0.0383], ["O", 0.2344, 0.2455, 0.8073], ["O", 0.5271, 0.6723, 0.3529], ["O", 0.5843, 0.2029, 0.5612], ["O", 0.4711, 0.177, 0.7525], ["O", 0.3857, 0.1525, 0.9786], ["O", 0.8393, 0.1225, 0.5308], ["O", 0.6483, 0.5202, 0.4357], ["O", 0.4074, 0.4441, 0.7529], ["O", 0.4488, 0.8529, 0.2687], ["O", 0.525, 0.0159, 0.6498], ["O", 0.0854, 0.529, 0.4779], ["O", 0.4496, 0.5566, 0.9646], ["O", 0.3277, 0.4733, 0.3774], ["O", 0.2678, 0.9907, 0.7759], ["Sc", 0.3575, 0.9841, 0.306], ["O", 0.148, 0.926, 0.6116], ["O", 0.6279, 0.8879, 0.5173], ["O", 0.7765, 0.3677, 0.8048], ["O", 0.8556, 0.6781, 0.5559], ["O", 0.4041, 0.4648, 0.1408], ["O", 0.4446, 0.9869, 0.4577], ["O", 0.0872, 0.9675, 0.0303], ["O", 0.2021, 0.2888, 0.2389], ["O", 0.8752, 0.0289, 0.1161], ["O", 0.7529, 0.9467, 0.7294], ["O", 0.6227, 0.4287, 0.6677], ["O", 0.0404, 0.9865, 0.2392], ["O", 0.6799, 0.1423, 0.7327], ["O", 0.2168, 0.9652, 0.4155], ["O", 0.2376, 0.5638, 0.7078], ["P", 0.8846, 0.3444, 0.2915], ["P", 0.7477, 0.4332, 0.6878], ["O", 0.5347, 0.3198, 0.9388], ["O", 0.9893, 0.558, 0.0639], ["O", 0.0387, 0.1843, 0.8649], ["O", 0.6653, 0.5621, 0.2307], ["P", 0.0954, 0.2658, 0.1847], ["O", 0.9963, 0.5749, 0.6875], ["P", 0.3601, 0.4315, 0.4913], ["P", 0.9604, 0.4412, 0.0752], ["Sc", 0.2704, 0.5322, 0.2325], ["P", 0.771, 0.3917, 0.9336], ["O", 0.8767, 0.8563, 0.2509], ["O", 0.4426, 0.8313, 0.6051], ["O", 0.8663, 0.7437, 0.7453], ["O", 0.8042, 0.3786, 0.5897], ["P", 0.3487, 0.5038, 0.024], ["O", 0.9368, 0.4278, 0.3767], ["O", 0.5788, 0.1535, 0.067], ["Sc", 0.1224, 0.4668, 0.6299], ["P", 0.0317, 0.5268, 0.3639], ["O", 0.5048, 0.6889, 0.1439]]}, "structure_after_r2scan": {"lattice_angstrom": [[11.581, 0.15, 0.297], [0.15, 12.14, 0.337], [0.297, 0.337, 11.799]], "sites_fractional": [["P", 0.1502, 0.007, 0.7255], ["O", 0.7636, 0.5485, 0.6997], ["O", 0.4399, 0.1036, 0.1998], ["P", 0.1295, 0.0272, 0.1369], ["O", 0.4661, 0.977, 0.0359], ["O", 0.0729, 0.1494, 0.1512], ["O", 0.0649, 0.3455, 0.1016], ["O", 0.9788, 0.2738, 0.2914], ["O", 0.0464, 0.9674, 0.798], ["O", 0.8009, 0.0706, 0.8747], ["O", 0.7505, 0.6884, 0.3575], ["O", 0.7636, 0.3151, 0.3489], ["O", 0.5909, 0.3511, 0.113], ["O", 0.1166, 0.4818, 0.2729], ["O", 0.3453, 0.707, 0.2534], ["P", 0.5055, 0.9296, 0.5485], ["O", 0.2473, 0.0109, 0.1763], ["O", 0.4085, 0.6611, 0.7422], ["P", 0.8707, 0.632, 0.6805], ["P", 0.5498, 0.1423, 0.6635], ["O", 0.0601, 0.8261, 0.47], ["P", 0.1104, 0.2288, 0.7811], ["P", 0.1123, 0.9352, 0.4816], ["O", 0.0099, 0.6437, 0.3453], ["O", 0.0149, 0.0307, 0.4654], ["O", 0.0605, 0.3278, 0.7162], ["O", 0.1272, 0.1338, 0.6893], ["O", 0.7245, 0.4875, 0.9623], ["Sc", 0.6392, 0.3602, 0.4941], ["Sc", 0.5834, 0.5319, 0.0946], ["O", 0.2561, 0.5695, 0.0616], ["O", 0.2685, 0.3956, 0.5674], ["O", 0.408, 0.5482, 0.5765], ["P", 0.6586, 0.6042, 0.3463], ["P", 0.7119, 0.0323, 0.7985], ["O", 0.4322, 0.838, 0.8305], ["Sc", 0.746, 0.8213, 0.6327], ["O", 0.4688, 0.3843, 0.4654], ["O", 0.3285, 0.3847, 0.9992], ["O", 0.8699, 0.0412, 0.3117], ["Sc", 0.8975, 0.7568, 0.3991], ["P", 0.877, 0.0248, 0.4499], ["O", 0.8598, 0.3855, 0.1609], ["O", 0.9211, 0.3889, 0.9579], ["P", 0.3544, 0.552, 0.7015], ["P", 0.4636, 0.0942, 0.0738], ["Sc", 0.3838, 0.3028, 0.8658], ["Sc", 0.9608, 0.04, 0.93], ["O", 0.7479, 0.277, 0.984], ["P", 0.9083, 0.961, 0.214], ["O", 0.6008, 0.7528, 0.7155], ["O", 0.6006, 0.9945, 0.8572], ["Sc", 0.4249, 0.0014, 0.8673], ["P", 0.4733, 0.7723, 0.7327], ["P", 0.473, 0.7355, 0.2409], ["O", 0.8445, 0.9051, 0.4825], ["P", 0.6094, 0.2759, 0.0185], ["O", 0.2267, 0.2492, 0.8252], ["O", 0.5363, 0.6713, 0.3458], ["O", 0.5637, 0.2072, 0.5546], ["O", 0.457, 0.1673, 0.7544], ["O", 0.3892, 0.1553, 0.9844], ["O", 0.8147, 0.115, 0.5026], ["O", 0.652, 0.5224, 0.448], ["O", 0.3907, 0.4525, 0.7718], ["O", 0.4778, 0.8586, 0.2603], ["O", 0.5179, 0.0159, 0.6449], ["O", 0.0552, 0.484, 0.4823], ["O", 0.4657, 0.5442, 0.9699], ["O", 0.3162, 0.5182, 0.3945], ["O", 0.2654, 0.9944, 0.7773], ["Sc", 0.367, 0.9797, 0.3014], ["O", 0.1513, 0.948, 0.6094], ["O", 0.6217, 0.8812, 0.5196], ["O", 0.7993, 0.368, 0.7962], ["O", 0.8525, 0.686, 0.5599], ["O", 0.4125, 0.4826, 0.1634], ["O", 0.4387, 0.9846, 0.4567], ["O", 0.1104, 0.0026, 0.0173], ["O", 0.2024, 0.2677, 0.2583], ["O", 0.8804, 0.0114, 0.1], ["O", 0.7658, 0.9507, 0.718], ["O", 0.6224, 0.4004, 0.6707], ["O", 0.0469, 0.9571, 0.2219], ["O", 0.6721, 0.1373, 0.7182], ["O", 0.2148, 0.9649, 0.4053], ["O", 0.2256, 0.5731, 0.7011], ["P", 0.8703, 0.3578, 0.293], ["P", 0.7482, 0.4233, 0.679], ["O", 0.5542, 0.3065, 0.9089], ["O", 0.9841, 0.5471, 0.074], ["O", 0.0245, 0.1834, 0.8735], ["O", 0.6731, 0.5434, 0.2368], ["P", 0.0928, 0.2617, 0.2068], ["O", 0.9797, 0.5661, 0.6949], ["P", 0.3633, 0.4536, 0.4947], ["P", 0.9627, 0.431, 0.0745], ["Sc", 0.2718, 0.5625, 0.2365], ["P", 0.7902, 0.389, 0.9247], ["O", 0.8729, 0.847, 0.2481], ["O", 0.429, 0.8377, 0.6179], ["O", 0.8398, 0.7248, 0.7562], ["O", 0.8142, 0.3802, 0.5789], ["P", 0.3623, 0.496, 0.0393], ["O", 0.9085, 0.4651, 0.3421], ["O", 0.5914, 0.1506, 0.0544], ["Sc", 0.1161, 0.4663, 0.6353], ["P", 0.032, 0.5217, 0.3627], ["O", 0.5341, 0.6957, 0.1343]]}, "run_times": ["r²SCAN and HSE06 on the channel's crystal in our DFT code (4 atoms): 11 s on 16 vCPUs (Intel Xeon).", "melt, quench and vibrations of the glass with PET-MAD, 6 runs (109 atoms): 4,209 to 4,578 s each on 4 vCPUs (AMD EPYC).", "r²SCAN relaxation of the glass in our DFT code, 5 runs (109 atoms): 296 to 672 s each on 16 vCPUs (AMD EPYC, Intel Xeon).", "levels of the glass in our DFT code, once with HSE06 and twice with dielectric-dependent PBE0, 5 runs (109 atoms): 243 to 1,082 s each on 16 vCPUs (AMD EPYC, Intel Xeon).", "r²SCAN relaxation of the glass in our DFT code, with no result: 1,463 s on 16 vCPUs (AMD EPYC).", "melt and quench of the insulator on the channel with PET-MAD, 10 runs (292 atoms): 1,144 to 2,740 s each on 16 vCPUs (AMD EPYC).", "r²SCAN relaxation of the stack in our DFT code, 10 runs (382 atoms): 506 to 1,544 s each on 16 vCPUs (Intel Xeon)."]}